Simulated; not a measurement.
{"material": "amorphous Zr₆₉Hf₂₅La₆ oxynitride with 21% N", "family": "amorphous high-κ oxides", "design": {"base": "Zr", "second": "La", "second_percent": 6, "third": "Hf", "third_percent": 25, "fourth": null, "fourth_percent": 0, "nitrogen": 21}, "nominal_atomic_percent": {"Hf": 8.98, "La": 2.16, "N": 13.45, "O": 50.61, "Zr": 24.8}, "method": "One cell of this glass, which learned potentials quenched from the melt and DFT then relaxed. One cell's values scatter about the glass's. Springs kept the hot anions from pairing. So fast a quench leaves more disorder than a real glass has, and the composition may really crystallise or unmix. VASP then calculated the cells in r²SCAN+rVV10 at one k-point, without spin. A cell counts as relaxed if no force is over 0.15 eV/Å. A learned potential proposes how the ions follow a strain or a field, and directions in which it slides are pinned. That can leave one cell's modulus a fifth too high. The moduli are Voigt's averages, an upper bound. Neighbours are counted within 1.32 times the cation's usual distance to its three nearest anions, and their means are over the cations. The mean bond length averages each kind of bond's median. The formation energy is from the elements' crystals and molecules, whose runs had their own cutoff and k-meshes, with no correction. The electrons' responses are plain r²SCAN's. The spectrum is of independent electrons on a finer mesh, with the empty bands raised by HSE06's shift. Tauc's line is fitted where α is 30,000 to 200,000 per cm, and no gap is given where it ends well below the cells' lowest transitions. The index is at 633 nm, from ε∞ in a finite field, with that spectrum's dispersion.", "check_against_measurements": {"summary": "Against measurements on dense films and bulk glasses of oxides and oxynitrides, this method's mean error, and its root-mean-square error in a change, were: density 1% low and 5% (45 cases); Young's modulus 18% low and 21% (29 cases); index 1% high and 3% (34 cases); dielectric constant κ 3% low and 37% (76 cases); Tauc gap 13% low and 23% (31 cases, and 1 with no value). Over amorphous materials of all sorts, they were 1% high and 2% for 50 bond lengths, and 1% high and 13% for 53 coordination numbers. No formation energy or thermal conductivity was compared.", "properties": {"density": {"bar": "met", "least_change_taken_as_resolved": "12%"}, "Young's modulus": {"bar": "missed, with an error in a change of 21% (23% among films), against a bar of 11% and 64% for predicting no change", "least_change_taken_as_resolved": "26%"}, "refractive index": {"bar": "missed, with an error in a change of 4.1% among films, against a bar of 3.5% and 19% for predicting no change", "least_change_taken_as_resolved": "7%"}, "dielectric constant κ": {"bar": "missed, with an error in a change of 37% (45% among films), against a bar of 15% and 90% for predicting no change", "least_change_taken_as_resolved": "57%"}, "Tauc gap": {"bar": "missed, with an error in a change of 23%, against a bar of 9% and 39% for predicting no change", "least_change_taken_as_resolved": "26%"}, "mean bond length": {"bar": "missed, with an error in a change of 2.7% among films, against a bar of 2% and 22% for predicting no change", "least_change_taken_as_resolved": "4%"}, "mean coordination number": {"bar": "missed, with an error in a change of 13% (15% among films), against a bar of 10% and 69% for predicting no change", "least_change_taken_as_resolved": "17%"}}}, "known_limit": "In the comparison with measurements, five of nine films with much La or Zr had a calculated κ of 1.6 to 1.8 times the measured one, though two of LaLuO₃ had a third too little. So a rise in κ that comes from adding either may not be real.", "atoms_in_the_cell": {"Hf": 10, "La": 2, "N": 14, "O": 52, "Zr": 25}, "density_g_per_cm3": 6.706, "youngs_modulus_gpa": 154.265, "mean_coordination": 6.324, "mean_bond_length_angstrom": 2.16, "formation_energy_ev_per_atom": -3.237, "static_dielectric_constant": 21.443, "refractive_index": 2.327, "tauc_gap_ev": 3.771, "bulk_modulus_gpa": 151.683, "shear_modulus_gpa": 57.973, "electronic_dielectric_constant": 5.153, "hse06_gap_between_levels_at_gamma_ev": 3.833, "failures": [], "structure_from_the_learned_potential": {"cubic_cell_side_angstrom": 10.976, "positions_angstrom": {"Hf": [[9.905, 9.038, 3.646], [0.692, 8.612, 0.6], [10.38, 6.3, 9.179], [8.152, 3.975, 9.769], [2.332, 4.907, 5.607], [6.086, 0.47, 6.121], [1.226, 7.831, 5.924], [0.516, 1.817, 4.014], [8.536, 5.861, 1.605], [2.117, 10.901, 6.012]], "La": [[7.702, 8.994, 8.126], [3.175, 8.512, 3.008]], "N": [[6.87, 9.149, 10.353], [4.065, 3.844, 5.149], [10.882, 1.802, 1.966], [9.569, 5.312, 10.864], [8.348, 7.841, 4.626], [2.99, 6.763, 6.588], [7.781, 2.149, 3.143], [10.182, 0.052, 4.111], [4.257, 6.688, 10.402], [8.523, 0.24, 0.245], [0.335, 10.685, 10.342], [0.312, 9.661, 6.361], [3.523, 3.972, 10.738], [10.026, 8.174, 10.198]], "O": [[2.384, 0.925, 4.153], [4.809, 0.234, 10.527], [5.19, 7.323, 4.416], [1.417, 5.489, 9.538], [8.972, 7.002, 7.723], [10.376, 9.763, 1.724], [6.874, 5.128, 0.218], [0.814, 1.443, 6.038], [4.515, 4.014, 2.351], [7.967, 10.729, 6.194], [2.078, 9.945, 1.48], [8.595, 3.067, 0.702], [2.608, 1.436, 10.08], [1.472, 3.946, 7.249], [7.356, 7.558, 1.594], [9.585, 10.483, 8.321], [0.512, 6.024, 5.32], [8.08, 9.845, 2.694], [4.647, 6.564, 2.025], [9.867, 4.754, 2.7], [4.059, 0.157, 6.622], [5.772, 9.608, 5.231], [2.732, 5.882, 3.723], [5.362, 1.669, 1.99], [8.057, 2.008, 9.234], [6.068, 2.698, 10.682], [6.323, 7.422, 7.017], [0.73, 7.44, 7.914], [7.078, 4.825, 3.021], [6.412, 4.995, 5.527], [4.028, 8.851, 8.224], [1.878, 8.45, 9.92], [6.103, 0.076, 8.229], [10.002, 7.263, 2.114], [10.156, 1.916, 7.769], [5.231, 9.164, 2.093], [2.767, 1.903, 1.801], [4.084, 2.345, 8.166], [9.631, 4.477, 8.368], [1.312, 4.618, 1.734], [9.597, 2.364, 5.228], [2.83, 9.084, 5.284], [1.779, 7.123, 1.532], [5.289, 1.231, 4.493], [6.595, 4.477, 8.456], [0.734, 8.084, 3.878], [9.056, 4.773, 5.705], [1.005, 3.723, 4.482], [1.971, 10.766, 8.076], [0.361, 2.69, 10.246], [6.753, 2.467, 6.294], [3.908, 4.892, 8.215]], "Zr": [[5.225, 3.71, 6.945], [6.795, 0.623, 10.128], [9.88, 0.357, 6.281], [10.672, 3.688, 0.95], [3.128, 5.49, 1.217], [6.741, 3.176, 1.724], [7.838, 3.395, 4.747], [1.344, 0.719, 0.796], [2.337, 3.418, 9.103], [2.78, 6.957, 8.805], [5.619, 7.965, 0.548], [3.966, 2.202, 3.547], [5.049, 5.377, 3.854], [6.68, 8.705, 3.687], [0.411, 9.446, 8.626], [8.602, 9.114, 0.566], [9.039, 0.783, 2.311], [7.928, 6.448, 6.074], [3.871, 0.097, 8.676], [4.167, 2.045, 0.374], [5.168, 4.918, 9.903], [0.53, 5.981, 3.178], [9.943, 1.111, 9.677], [4.543, 8.201, 6.372], [10.501, 3.558, 6.688]]}}, "structure_relaxed_by_dft": {"cubic_cell_side_angstrom": 10.997, "positions_angstrom": {"Hf": [[9.88, 9.022, 3.654], [0.587, 8.357, 0.755], [10.397, 6.406, 9.182], [8.188, 4.061, 9.763], [2.569, 4.952, 5.999], [6.096, 0.556, 6.178], [1.179, 7.806, 6.031], [0.45, 1.863, 4.076], [8.486, 5.942, 1.578], [2.078, 10.839, 5.981]], "La": [[7.846, 9.054, 8.162], [3.166, 8.345, 3.067]], "N": [[6.901, 9.184, 10.405], [4.142, 3.878, 5.142], [10.774, 1.884, 2.057], [9.572, 5.429, 10.889], [8.343, 7.86, 4.577], [3.056, 6.856, 6.768], [7.684, 2.192, 3.067], [10.168, 0.06, 4.123], [4.271, 6.607, 10.411], [8.558, 0.278, 0.258], [0.531, 0.015, 10.37], [0.288, 9.687, 6.395], [3.496, 3.962, 10.764], [10.055, 8.317, 10.166]], "O": [[2.3, 0.892, 4.088], [4.777, 0.183, 10.479], [5.164, 7.378, 4.472], [1.387, 5.618, 9.665], [9.044, 7.05, 7.688], [10.515, 9.9, 1.72], [6.844, 5.114, 0.133], [0.838, 1.41, 6.059], [4.435, 4.041, 2.376], [8.007, 10.834, 6.296], [2.023, 9.621, 1.575], [8.571, 3.181, 0.691], [2.932, 1.758, 9.434], [1.466, 3.856, 7.33], [7.223, 7.558, 1.581], [9.702, 10.626, 8.409], [0.635, 5.859, 5.704], [8.107, 9.849, 2.672], [4.55, 6.582, 2.043], [9.896, 4.933, 2.716], [4.136, 10.619, 6.53], [5.939, 9.696, 5.184], [2.78, 5.903, 3.99], [5.239, 1.714, 1.933], [8.063, 2.066, 9.29], [5.971, 2.662, 10.64], [6.362, 7.586, 7.021], [0.785, 7.568, 8.036], [7.05, 4.864, 2.923], [6.506, 5.042, 5.449], [4.07, 8.824, 8.411], [1.83, 8.493, 10.125], [6.24, 10.886, 8.264], [9.76, 7.595, 1.863], [10.139, 2.038, 7.755], [5.17, 9.177, 2.092], [2.648, 1.68, 1.631], [4.859, 1.842, 7.483], [9.677, 4.576, 8.376], [1.389, 4.41, 1.883], [9.692, 2.467, 5.168], [2.713, 8.988, 5.252], [1.64, 6.897, 1.695], [5.122, 1.223, 4.553], [6.658, 4.513, 8.416], [0.51, 7.801, 4.008], [9.119, 4.898, 5.657], [1.067, 3.774, 4.548], [2.08, 10.687, 8.026], [0.292, 2.925, 10.25], [6.987, 2.483, 6.033], [3.908, 4.528, 8.085]], "Zr": [[5.45, 3.635, 6.828], [6.811, 0.609, 10.131], [9.903, 0.416, 6.334], [10.65, 3.752, 1.038], [3.115, 5.411, 1.203], [6.633, 3.217, 1.642], [7.949, 3.525, 4.593], [1.104, 0.377, 1.224], [2.04, 3.614, 9.267], [2.845, 7.196, 8.93], [5.563, 8.024, 0.501], [3.898, 2.176, 3.498], [5.022, 5.409, 3.873], [6.634, 8.729, 3.636], [0.474, 9.58, 8.772], [8.604, 9.131, 0.592], [8.965, 0.806, 2.346], [7.913, 6.527, 6.068], [3.993, 0.131, 8.557], [4.037, 1.958, 0.238], [5.132, 4.839, 9.822], [0.724, 5.656, 3.525], [9.988, 1.246, 9.699], [4.579, 8.434, 6.419], [10.521, 3.706, 6.657]]}}, "run_times": ["melt and quench on the learned potential PET-MAD-S 1.6 (with VASP's single points, to correct its pressure), 6 runs (100 to 103 atoms): 6,902 to 14,412 s each on 4 vCPUs (AMD EPYC).", "r²SCAN+rVV10 relaxation in VASP, 6 runs (100 to 103 atoms): 672 to 1,549 s each on 16 vCPUs (AMD EPYC, Intel Xeon).", "r²SCAN response to a field in VASP, 4 runs (100 to 103 atoms): 2,494 to 3,194 s each on 16 vCPUs (AMD EPYC, Intel Xeon).", "r²SCAN+rVV10 force constants in VASP, 4 runs (100 to 103 atoms): 674 to 1,577 s each on 16 vCPUs (AMD EPYC, Intel Xeon).", "r²SCAN+rVV10 elastic constants in VASP, 6 runs (100 to 103 atoms): 1,138 to 3,465 s each on 16 vCPUs (AMD EPYC, Intel Xeon).", "HSE06 levels in VASP, 4 runs (100 to 103 atoms): 395 to 549 s each on 16 vCPUs (AMD EPYC, Intel Xeon).", "r²SCAN optical spectrum in VASP, 4 runs (100 to 103 atoms): 924 to 1,313 s each on 16 vCPUs (AMD EPYC, Intel Xeon)."]}